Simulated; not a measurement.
{"formula": "Ca4Si2O7F2", "space_group": "P2_1/c", "property": "band gap", "method": {"name": "HSE06, without phonons or spin–orbit coupling, but for the values that name the coupling", "program": "dft"}, "notes": ["Coordinates of k are in the reciprocal axes of the conventional cell."], "values": {"band_gap_eV": 6.45, "gap_type": "indirect", "valence_top_at": "zone-boundary point k = (0.5, 0, 0)", "conduction_bottom_at": "Γ", "least_direct_gap_eV": 6.55, "least_direct_gap_at": "Γ", "band_gap_with_spin_orbit_eV": 6.45}, "structure": {"cell": {"a": 7.524, "b": 10.527, "c": 10.88, "beta": 109.5}, "sites": [["Ca", "4e", 0.0296, 0.0847, 0.3159], ["Ca", "4e", 0.1639, 0.6326, 0.586], ["Ca", "4e", 0.3298, 0.1351, 0.9239], ["Ca", "4e", 0.4703, 0.5964, 0.2007], ["Si", "4e", 0.227, 0.194, 0.6326], ["Si", "4e", 0.3477, 0.6918, 0.8778], ["O", "4e", 0.0887, 0.2358, 0.4904], ["O", "4e", 0.2184, 0.0467, 0.67], ["O", "4e", 0.2291, 0.2187, 0.2559], ["O", "4e", 0.2209, 0.7195, 0.2599], ["O", "4e", 0.3024, 0.5447, 0.8374], ["O", "4e", 0.3612, 0.7324, 0.0242], ["O", "4e", 0.4363, 0.2292, 0.6209], ["F", "4e", 0.0748, -0.0005, 0.8968], ["F", "4e", 0.4274, 0.505, 0.6003]], "relaxed_in": "r²SCAN", "starting_structure": "a measured one from the Crystallography Open Database"}, "ground_state": {"method": "r²SCAN", "program": "dft", "energy_above_hull_meV_per_atom": 0, "band_gap_eV": 5.37, "magnetic_order": "none"}, "notes_on_the_results": {"notes": ["Spin–orbit coupling doesn't change the gap in r²SCAN on this structure, and so is taken not to change HSE06's."], "on_the_method": {"known_error": "In our tests on 19 crystals other than halides to which it gave over 6 eV, HSE06 missed the measured gap, mostly an edge of absorption, by 0.65 eV on average, and was usually too narrow."}}, "run_times": {"this_property": ["HSE06 single point with band energies (60 atoms, 6 k-points, bands at 6 k-points): 51 s on 32 vCPUs (AMD EPYC).", "r²SCAN+SOC single point with band energies (60 atoms, 20 k-points, with a search for the band edges over many further k-points): 2.1 min on 16 vCPUs (AMD EPYC).", "Together these used 61 vCPU-minutes.", "Of these, the runs added for a study of the band edges with spin–orbit coupling (methods run: r²SCAN+SOC) used 33 vCPU-minutes.", "A calculation may also rest on runs that weren't added for it."]}}